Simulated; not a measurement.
{"material": "ScGa₃ on InGaAs₂(110)", "family": "metallic compounds on III–V and II–VI semiconductors", "design": {"semiconductor": "InGaAs2", "face": "(110)", "contact": "ScGa3"}, "name": "ScGa₃ on InGaAs₂(110)", "semiconductor": "InGaAs2", "semiconductor_face": "(110)", "contact": "ScGa3", "contact_structure": "relaxed from COD 1523115", "contact_space_group": "Pm-3m", "spin": "none, so any magnetic order is left out", "terminating_element": null, "segregated_element": null, "method": "Periodic cells of alternating semiconductor and contact, each with two interfaces and its own orientation of the contact, which takes the strain. The learned potential PET-MAD chose each cell's endings and arrangement. Our DFT code then relaxed all but the semiconductor's middle in r²SCAN (PAW, 480 eV). A barrier joins r²SCAN's Fermi level to the bulk's HSE06 band edges through the electrostatic potential in that middle, with spin–orbit coupling in the valence edge. It and the interface energy are means of the cell's two interfaces. The interface energy is against the bulk semiconductor and the strained contact, whose strain energy is the learned potential's, at the chemical potentials given, which are in the middle of any range that is left free, and against the pure element for any added atoms. That with no reservoir has each cell at the potentials that favour it least, of those that the two crystals allow with the difference between the two mixed elements held as given. A relaxation has settled once its forces are under 0.12 eV/Å and the next step promises under 0.03 eV, or once they are under 0.35 eV/Å and two steps have gained under 0.03 eV.", "check_against_measurements": {"summary": "This method failed its comparison with measurements on such contacts. Against 47 published barriers of cleanly laid contacts on III–V crystals, nearly all pure metals and two on an antimony-covered face, it was 0.30 eV off (root mean square), and 0.19 eV too low on average. The difference between two contacts on one crystal was 0.22 eV off, which is worse than the 0.17 eV of predicting none, though the difference between two semiconductors under one metal did beat that. These compounds, the ordered alloys and interface energies are unchecked. So these values are this method's, and aren't known to be a real contact's.", "properties": {}}, "notes": ["arsenic's chemical potential is against its layers as r²SCAN relaxed them, which lie much further apart than in grey arsenic", "every interface is clean and at 0 K; the search lets the outer 3 to 4 Å of each crystal mix, which for a reactive metal can take up most or all of the contact, as that may be only 11 Å thick", "the search is short and can miss the lowest arrangement, and the barriers have no image lowering or band bending", "the k-mesh is shifted to leave out the zone's centre, so states at a band's very edge aren't sampled; a negative barrier means that the Fermi level lies in the band, and its size is rough", "VASP supplied the band edges' small steps from the k-mesh to the true extrema, and the spin–orbit shift", "the two mixed elements' chemical potentials differ as the energies of formation of InAs and GaAs do, or as nearly as the contact allows", "InGaAs₂ is an ordered crystal, which stands for the alloy with equal parts"], "caution": "Some of these results are doubtful; see the notes after them.", "electron_barrier_eV": -0.19, "hole_barrier_eV": 0.71, "hse06_band_gap_eV": 0.52, "interface_energy_J_per_m2": 0.28, "interface_energy_with_no_reservoir_J_per_m2": 0.82, "values_are": "means over the cells", "cells_without_a_result": 0, "barrier_standard_error_eV": 0.08, "barrier_standard_error_is": "from these cells' scatter", "chemical_potentials_against_the_elements_eV": {"In": -0.28, "Ga": -0.41, "As": -0.44, "Sc": -0.85}, "cells": [{"contact_face": "(110)", "contact_strains_percent": [2.8, 2.0], "area_angstrom2": 49.2, "formula": "As24Ga35In12Sc12", "electron_barrier_eV": -0.05, "hole_barrier_eV": 0.57, "interface_energy_J_per_m2": 0.14, "rough_electron_barriers_at_the_semiconductors_upper_and_lower_faces_from_the_field_in_its_middle_eV": [-0.11, 0.01], "k_mesh": [4, 4, 1], "largest_force_eV_per_angstrom": 0.065, "relaxation_settled": true, "thickest_mixed_layer_angstrom": 1.6, "contact_atoms": 36, "contact_atoms_over_3.6_angstrom_from_the_semiconductors": 21, "structure_from_the_learned_potential": {"lattice_angstrom": [[4.154, 5.92, 0.0], [-4.154, 5.92, 0.0], [2.331, -1.539, 37.974]], "species": ["Ga", "Sc", "Sc", "Ga", "Ga", "Ga", "Ga", "Ga", "Ga", "Ga", "Sc", "Sc", "Sc", "As", "As", "Ga", "As", "As", "In", "In", "Ga", "Ga", "As", "As", "As", "In", "As", "In", "Ga", "As", "Ga", "As", "As", "In", "As", "In", "Ga", "As", "Ga", "As", "As", "In", "As", "In", "Ga", "As", "Ga", "As", "As", "As", "In", "In", "Ga", "Ga", "As", "As", "Sc", "As", "As", "In", "In", "Sc", "Sc", "Ga", "Ga", "Ga", "Ga", "Sc", "Sc", "Ga", "Ga", "Ga", "Ga", "Ga", "Ga", "Sc", "Sc", "Ga", "Ga", "Ga", "Ga", "Ga", "Ga"], "cartesian_positions_angstrom": [[-0.252, 7.993, -16.39], [-0.271, 10.949, -16.471], [-0.246, 5.059, -16.414], [-0.281, 2.08, -16.325], [-2.333, 6.446, -14.957], [1.838, 6.5, -14.885], [1.795, 3.568, -14.833], [-2.324, 3.599, -14.827], [-0.21, 4.845, -13.591], [-0.4, 10.849, -13.615], [-0.277, 7.979, -13.497], [-0.167, 1.873, -13.345], [-2.602, 4.678, -11.703], [1.838, 7.748, -11.624], [-2.168, 7.39, -11.58], [0.043, 6.046, -11.312], [0.002, 10.598, -9.456], [-0.038, 4.568, -9.337], [-2.021, 8.913, -9.443], [1.959, 8.829, -9.186], [0.064, 11.79, -7.303], [-0.04, 5.932, -7.252], [-2.081, 7.329, -7.314], [2.105, 7.199, -7.213], [0.0, 10.478, -5.193], [-2.077, 8.88, -5.193], [0.0, 4.557, -5.193], [-2.077, 2.96, -5.193], [-4.154, 5.92, -3.116], [-2.077, 7.283, -3.116], [0.0, 5.92, -3.116], [2.077, 7.283, -3.116], [0.0, 10.478, -1.038], [-2.077, 8.88, -1.038], [0.0, 4.557, -1.038], [-2.077, 2.96, -1.038], [-4.154, 5.92, 1.038], [-2.077, 7.283, 1.038], [0.0, 5.92, 1.038], [2.077, 7.283, 1.038], [0.0, 10.478, 3.116], [-2.077, 8.88, 3.116], [0.0, 4.557, 3.116], [-2.077, 2.96, 3.116], [-4.154, 5.92, 5.193], [-2.077, 7.283, 5.193], [0.0, 5.92, 5.193], [2.077, 7.283, 5.193], [-0.002, 4.449, 7.169], [-0.004, 10.508, 7.297], [2.027, 8.842, 7.31], [-2.035, 8.84, 7.313], [0.0, 5.853, 9.098], [-0.004, 11.868, 9.372], [-2.052, 7.328, 9.481], [2.049, 7.332, 9.479], [-0.002, 7.96, 11.084], [-0.008, 5.168, 11.524], [-0.01, 10.706, 11.571], [1.856, 3.355, 12.706], [-1.867, 3.354, 12.705], [-2.164, 6.327, 13.006], [2.142, 6.328, 13.011], [-0.011, 7.873, 14.348], [-0.007, 1.903, 14.494], [-0.008, 10.841, 14.561], [-0.009, 5.024, 14.601], [2.071, 3.536, 15.91], [-2.089, 3.531, 15.905], [-2.064, 6.517, 15.875], [2.049, 6.515, 15.875], [-0.008, 4.99, 17.354], [-0.006, 10.904, 17.357], [-0.001, 2.019, 17.305], [-0.012, 7.933, 17.296], [2.067, 6.508, 18.753], [-2.084, 6.493, 18.766], [-2.075, 3.535, 18.721], [2.068, 3.528, 18.74], [0.008, 1.996, 20.24], [-0.024, 7.893, 20.265], [-0.004, 10.941, 20.212], [-0.002, 4.997, 20.187]]}, "structure_relaxed_in_r2scan": {"lattice_angstrom": [[4.154, 5.92, 0.0], [-4.154, 5.92, 0.0], [2.317, -1.543, 37.962]], "species": ["Ga", "Sc", "Sc", "Ga", "Ga", "Ga", "Ga", "Ga", "Ga", "Ga", "Sc", "Sc", "Sc", "As", "As", "Ga", "As", "As", "In", "In", "Ga", "Ga", "As", "As", "As", "In", "As", "In", "Ga", "As", "Ga", "As", "As", "In", "As", "In", "Ga", "As", "Ga", "As", "As", "In", "As", "In", "Ga", "As", "Ga", "As", "As", "As", "In", "In", "Ga", "Ga", "As", "As", "Sc", "As", "As", "In", "In", "Sc", "Sc", "Ga", "Ga", "Ga", "Ga", "Sc", "Sc", "Ga", "Ga", "Ga", "Ga", "Ga", "Ga", "Sc", "Sc", "Ga", "Ga", "Ga", "Ga", "Ga", "Ga"], "cartesian_positions_angstrom": [[-0.242, 7.997, -16.345], [-0.254, 10.963, -16.466], [-0.237, 5.084, -16.427], [-0.267, 2.078, -16.287], [-2.335, 6.442, -14.886], [1.85, 6.517, -14.87], [1.8, 3.596, -14.843], [-2.319, 3.642, -14.809], [-0.192, 4.85, -13.594], [-0.407, 10.848, -13.618], [-0.288, 7.983, -13.52], [-0.17, 1.907, -13.366], [-2.609, 4.668, -11.716], [1.847, 7.726, -11.618], [-2.167, 7.372, -11.556], [0.05, 6.041, -11.311], [-0.004, 10.582, -9.433], [-0.037, 4.558, -9.326], [-2.028, 8.902, -9.436], [1.967, 8.826, -9.19], [0.054, 11.791, -7.307], [-0.045, 5.931, -7.261], [-2.09, 7.325, -7.3], [2.094, 7.201, -7.205], [0.0, 10.478, -5.193], [-2.077, 8.88, -5.193], [0.0, 4.557, -5.193], [-2.077, 2.96, -5.193], [-4.154, 5.92, -3.116], [-2.077, 7.283, -3.116], [0.0, 5.92, -3.116], [2.077, 7.283, -3.116], [0.0, 10.478, -1.038], [-2.077, 8.88, -1.038], [0.0, 4.557, -1.038], [-2.077, 2.96, -1.038], [-4.154, 5.92, 1.038], [-2.077, 7.283, 1.038], [0.0, 5.92, 1.038], [2.077, 7.283, 1.038], [0.0, 10.478, 3.116], [-2.077, 8.88, 3.116], [0.0, 4.557, 3.116], [-2.077, 2.96, 3.116], [-4.154, 5.92, 5.193], [-2.077, 7.283, 5.193], [0.0, 5.92, 5.193], [2.077, 7.283, 5.193], [-0.002, 4.457, 7.157], [-0.002, 10.507, 7.274], [2.03, 8.84, 7.317], [-2.034, 8.839, 7.32], [0.0, 5.846, 9.108], [-0.004, 11.857, 9.363], [-2.065, 7.337, 9.479], [2.06, 7.339, 9.473], [0.001, 7.945, 11.103], [-0.005, 5.176, 11.53], [-0.01, 10.719, 11.562], [1.828, 3.291, 12.682], [-1.849, 3.293, 12.688], [-2.16, 6.279, 13.04], [2.152, 6.278, 13.04], [-0.01, 7.892, 14.287], [-0.005, 1.913, 14.473], [-0.002, 10.901, 14.61], [-0.012, 4.998, 14.584], [2.074, 3.539, 15.901], [-2.091, 3.524, 15.895], [-2.072, 6.51, 15.85], [2.062, 6.517, 15.851], [-0.01, 4.989, 17.345], [-0.003, 10.932, 17.341], [-0.002, 1.968, 17.293], [-0.012, 7.897, 17.279], [2.063, 6.501, 18.737], [-2.076, 6.491, 18.748], [-2.099, 3.552, 18.739], [2.084, 3.544, 18.743], [-0.0, 1.958, 20.25], [-0.022, 7.86, 20.27], [-0.006, 10.979, 20.216], [-0.01, 5.042, 20.226]]}}, {"contact_face": "(100)", "contact_strains_percent": [2.0, -3.1], "area_angstrom2": 98.4, "formula": "As52Ga83In27Sc26", "electron_barrier_eV": -0.39, "hole_barrier_eV": 0.91, "interface_energy_J_per_m2": 0.3, "k_mesh": [4, 2, 1], "largest_force_eV_per_angstrom": 0.106, "relaxation_settled": true, "thickest_mixed_layer_angstrom": 0.1, "contact_atoms": 85, "contact_atoms_over_3.6_angstrom_from_the_semiconductors": 63, "structure_from_the_learned_potential": {"lattice_angstrom": [[8.308, 0.0, 0.0], [0.0, 11.84, 0.0], [-0.017, -3.862, 42.286]], "species": ["Ga", "Ga", "Ga", "Ga", "Ga", "Ga", "Ga", "Ga", "Ga", "Ga", "Ga", "Ga", "Ga", "Ga", "Ga", "Ga", "Sc", "Sc", "Sc", "Sc", "Sc", "Sc", "Ga", "As", "As", "In", "In", "Sc", "In", "In", "As", "As", "Ga", "Ga", "As", "As", "As", "As", "Ga", "Ga", "As", "As", "As", "As", "In", "In", "In", "In", "Ga", "Ga", "Ga", "Ga", "As", "As", "As", "As", "As", "In", "As", "In", "As", "In", "As", "In", "Ga", "As", "Ga", "As", "Ga", "As", "Ga", "As", "As", "In", "As", "In", "As", "In", "As", "In", "Ga", "As", "Ga", "As", "Ga", "As", "Ga", "As", "As", "In", "As", "In", "As", "In", "As", "In", "Ga", "As", "Ga", "As", "Ga", "As", "Ga", "As", "As", "As", "As", "As", "In", "In", "In", "In", "Ga", "Ga", "As", "Ga", "Ga", "As", "As", "As", "As", "As", "In", "In", "Sc", "In", "As", "As", "Ga", "Ga", "Sc", "Sc", "Sc", "Sc", "Sc", "Sc", "Ga", "Ga", "Ga", "Ga", "Ga", "Ga", "Ga", "Ga", "Ga", "Ga", "Ga", "Ga", "Ga", "Ga", "Ga", "Ga", "Sc", "Sc", "Sc", "Sc", "Sc", "Sc", "Ga", "Ga", "Ga", "Ga", "Ga", "Ga", "Ga", "Ga", "Ga", "Ga", "Ga", "Ga", "Ga", "Ga", "Ga", "Ga", "Ga", "Ga", "Sc", "Sc", "Sc", "Sc", "Sc", "Sc", "Ga", "Ga", "Ga", "Ga", "Ga", "Ga"], "cartesian_positions_angstrom": [[2.088, 6.39, -18.128], [6.242, 10.265, -18.129], [2.087, 10.323, -18.089], [2.084, 2.313, -18.105], [0.08, 0.456, -18.101], [4.091, 0.456, -18.101], [4.171, 8.306, -18.066], [0.007, 8.306, -18.066], [8.2, 4.352, -18.059], [4.283, 4.353, -18.058], [6.24, 2.47, -18.088], [6.242, 6.213, -18.001], [2.089, 4.344, -16.408], [2.089, 8.338, -16.298], [6.243, 8.196, -16.274], [6.243, 0.458, -16.368], [8.288, 10.352, -16.033], [4.196, 10.353, -16.034], [-0.022, 2.437, -16.011], [4.2, 2.438, -16.012], [4.102, 6.286, -15.986], [0.08, 6.286, -15.988], [2.091, 0.494, -15.956], [0.069, 4.709, -13.717], [4.108, 4.711, -13.717], [2.089, 2.885, -13.733], [6.242, 3.16, -13.737], [6.241, 11.977, -13.698], [2.086, 8.688, -13.662], [6.241, 8.665, -13.628], [4.144, 10.42, -13.313], [0.027, 10.421, -13.31], [0.012, 5.83, -11.481], [4.16, 5.83, -11.48], [6.241, 7.187, -11.481], [2.086, 7.222, -11.49], [2.09, 1.429, -11.489], [6.242, 1.477, -11.435], [0.064, 11.88, -11.275], [4.113, 11.874, -11.275], [0.03, 4.567, -9.358], [4.136, 4.568, -9.358], [8.309, 10.454, -9.3], [4.167, 10.451, -9.3], [6.239, 8.843, -9.404], [2.082, 8.861, -9.4], [2.083, 2.954, -9.349], [6.236, 3.037, -9.267], [0.007, 5.934, -7.259], [4.153, 5.933, -7.259], [4.151, 11.837, -7.239], [0.008, 11.837, -7.239], [2.08, 7.294, -7.296], [6.235, 7.287, -7.293], [2.08, 1.36, -7.28], [6.234, 1.353, -7.275], [0.0, 10.478, -5.193], [6.231, 8.88, -5.193], [0.0, 4.557, -5.193], [6.231, 2.96, -5.193], [4.154, 10.478, -5.193], [2.077, 8.88, -5.193], [4.154, 4.557, -5.193], [2.077, 2.96, -5.193], [0.0, 0.0, -3.116], [6.231, 7.283, -3.116], [0.0, 5.92, -3.116], [6.231, 1.363, -3.116], [4.154, 0.0, -3.116], [2.077, 7.283, -3.116], [4.154, 5.92, -3.116], [2.077, 1.363, -3.116], [0.0, 10.478, -1.038], [6.231, 8.88, -1.038], [0.0, 4.557, -1.038], [6.231, 2.96, -1.038], [4.154, 10.478, -1.038], [2.077, 8.88, -1.038], [4.154, 4.557, -1.038], [2.077, 2.96, -1.038], [0.0, 0.0, 1.038], [6.231, 7.283, 1.038], [0.0, 5.92, 1.038], [6.231, 1.363, 1.038], [4.154, 0.0, 1.038], [2.077, 7.283, 1.038], [4.154, 5.92, 1.038], [2.077, 1.363, 1.038], [0.0, 10.478, 3.116], [6.231, 8.88, 3.116], [0.0, 4.557, 3.116], [6.231, 2.96, 3.116], [4.154, 10.478, 3.116], [2.077, 8.88, 3.116], [4.154, 4.557, 3.116], [2.077, 2.96, 3.116], [0.0, 0.0, 5.193], [6.231, 7.283, 5.193], [0.0, 5.92, 5.193], [6.231, 1.363, 5.193], [4.154, 0.0, 5.193], [2.077, 7.283, 5.193], [4.154, 5.92, 5.193], [2.077, 1.363, 5.193], [4.16, 10.447, 7.235], [8.297, 10.449, 7.236], [0.028, 4.555, 7.283], [4.12, 4.554, 7.283], [6.228, 3.047, 7.172], [2.073, 8.857, 7.287], [2.073, 2.936, 7.282], [6.228, 8.809, 7.337], [4.068, 11.896, 9.196], [0.074, 11.9, 9.196], [6.224, 1.456, 9.304], [0.041, 5.795, 9.413], [4.098, 5.798, 9.411], [2.069, 7.235, 9.388], [6.224, 7.11, 9.42], [2.073, 1.498, 9.495], [4.137, 10.407, 11.193], [0.006, 10.406, 11.193], [6.225, 8.667, 11.498], [6.222, 3.212, 11.536], [6.226, 11.978, 11.567], [2.071, 8.696, 11.548], [0.209, 4.593, 11.622], [3.93, 4.598, 11.622], [2.07, 2.824, 11.655], [2.066, 0.716, 13.774], [8.211, 2.541, 13.814], [8.244, 6.332, 13.836], [4.228, 2.544, 13.816], [4.202, 6.336, 13.835], [4.075, 10.447, 13.908], [0.057, 10.448, 13.91], [6.221, 8.386, 14.15], [2.066, 8.278, 14.17], [6.222, 0.47, 14.196], [6.22, 4.451, 14.309], [2.066, 2.556, 15.839], [2.068, 6.271, 15.856], [0.106, 4.435, 15.917], [4.027, 4.436, 15.918], [8.265, 8.382, 15.914], [4.173, 8.381, 15.915], [4.111, 0.568, 15.935], [0.02, 0.568, 15.937], [2.068, 10.386, 15.954], [6.22, 10.376, 15.986], [6.222, 6.475, 15.997], [6.22, 2.411, 16.019], [0.008, 6.413, 18.006], [-0.004, 2.498, 18.037], [0.008, 10.377, 17.987], [4.127, 6.413, 18.009], [4.137, 2.497, 18.038], [4.125, 10.377, 17.987], [2.068, 8.382, 17.962], [2.069, 4.429, 18.086], [2.068, 0.559, 18.01], [6.223, 8.398, 18.079], [6.223, 4.455, 17.971], [6.222, 0.513, 18.105], [-0.01, 8.399, 20.042], [-0.021, 4.453, 20.101], [0.014, 0.51, 20.06], [4.147, 8.399, 20.044], [4.161, 4.453, 20.101], [4.123, 0.51, 20.06], [2.067, 6.434, 20.061], [2.067, 2.464, 20.096], [2.067, 10.389, 20.054], [6.222, 6.416, 20.077], [6.222, 2.495, 20.077], [6.221, 10.365, 20.057], [-0.01, 6.434, 22.139], [-0.016, 2.47, 22.15], [-0.012, 10.379, 22.096], [4.146, 6.434, 22.139], [4.152, 2.471, 22.15], [4.148, 10.38, 22.097], [2.07, 8.414, 22.028], [2.069, 4.469, 22.087], [2.07, 0.483, 22.224], [6.223, 8.431, 22.125], [6.224, 4.427, 22.144], [6.224, 0.503, 22.048]]}, "structure_relaxed_in_r2scan": {"lattice_angstrom": [[8.308, 0.0, 0.0], [0.0, 11.84, 0.0], [-0.02, -3.843, 42.299]], "species": ["Ga", "Ga", "Ga", "Ga", "Ga", "Ga", "Ga", "Ga", "Ga", "Ga", "Ga", "Ga", "Ga", "Ga", "Ga", "Ga", "Sc", "Sc", "Sc", "Sc", "Sc", "Sc", "Ga", "As", "As", "In", "In", "Sc", "In", "In", "As", "As", "Ga", "Ga", "As", "As", "As", "As", "Ga", "Ga", "As", "As", "As", "As", "In", "In", "In", "In", "Ga", "Ga", "Ga", "Ga", "As", "As", "As", "As", "As", "In", "As", "In", "As", "In", "As", "In", "Ga", "As", "Ga", "As", "Ga", "As", "Ga", "As", "As", "In", "As", "In", "As", "In", "As", "In", "Ga", "As", "Ga", "As", "Ga", "As", "Ga", "As", "As", "In", "As", "In", "As", "In", "As", "In", "Ga", "As", "Ga", "As", "Ga", "As", "Ga", "As", "As", "As", "As", "As", "In", "In", "In", "In", "Ga", "Ga", "As", "Ga", "Ga", "As", "As", "As", "As", "As", "In", "In", "Sc", "In", "As", "As", "Ga", "Ga", "Sc", "Sc", "Sc", "Sc", "Sc", "Sc", "Ga", "Ga", "Ga", "Ga", "Ga", "Ga", "Ga", "Ga", "Ga", "Ga", "Ga", "Ga", "Ga", "Ga", "Ga", "Ga", "Sc", "Sc", "Sc", "Sc", "Sc", "Sc", "Ga", "Ga", "Ga", "Ga", "Ga", "Ga", "Ga", "Ga", "Ga", "Ga", "Ga", "Ga", "Ga", "Ga", "Ga", "Ga", "Ga", "Ga", "Sc", "Sc", "Sc", "Sc", "Sc", "Sc", "Ga", "Ga", "Ga", "Ga", "Ga", "Ga"], "cartesian_positions_angstrom": [[2.086, 6.305, -18.152], [6.24, 10.275, -18.132], [2.086, 10.325, -18.097], [2.086, 2.325, -18.158], [0.067, 0.414, -18.136], [4.106, 0.414, -18.137], [4.176, 8.3, -18.077], [-0.004, 8.3, -18.077], [8.234, 4.331, -18.069], [4.247, 4.331, -18.069], [6.24, 2.464, -18.072], [6.241, 6.154, -17.977], [2.087, 4.312, -16.371], [2.086, 8.308, -16.289], [6.241, 8.158, -16.269], [6.24, 0.452, -16.366], [8.301, 10.347, -16.053], [4.18, 10.348, -16.054], [0.045, 2.372, -16.076], [4.128, 2.37, -16.075], [4.053, 6.27, -16.04], [0.12, 6.269, -16.041], [2.086, 0.424, -16.006], [0.066, 4.762, -13.669], [4.103, 4.764, -13.668], [2.086, 2.966, -13.75], [6.238, 3.197, -13.794], [6.239, 12.034, -13.708], [2.085, 8.751, -13.673], [6.239, 8.678, -13.624], [4.17, 10.427, -13.294], [-0.001, 10.427, -13.293], [-0.0, 5.864, -11.469], [4.168, 5.865, -11.468], [6.238, 7.228, -11.449], [2.084, 7.252, -11.493], [2.085, 1.424, -11.513], [6.238, 1.472, -11.419], [0.047, 11.88, -11.279], [4.122, 11.88, -11.279], [0.034, 4.574, -9.344], [4.129, 4.574, -9.344], [8.312, 10.469, -9.282], [4.16, 10.469, -9.282], [6.236, 8.87, -9.407], [2.082, 8.869, -9.42], [2.082, 2.939, -9.381], [6.236, 3.046, -9.292], [0.008, 5.932, -7.268], [4.152, 5.932, -7.268], [4.15, 11.848, -7.244], [0.009, 11.848, -7.244], [2.08, 7.303, -7.294], [6.234, 7.294, -7.291], [2.08, 1.373, -7.273], [6.234, 1.368, -7.278], [0.0, 10.478, -5.193], [6.231, 8.88, -5.193], [0.0, 4.557, -5.193], [6.231, 2.96, -5.193], [4.154, 10.478, -5.193], [2.077, 8.88, -5.193], [4.154, 4.557, -5.193], [2.077, 2.96, -5.193], [0.0, 0.0, -3.116], [6.231, 7.283, -3.116], [0.0, 5.92, -3.116], [6.231, 1.363, -3.116], [4.154, 0.0, -3.116], [2.077, 7.283, -3.116], [4.154, 5.92, -3.116], [2.077, 1.363, -3.116], [0.0, 10.478, -1.038], [6.231, 8.88, -1.038], [0.0, 4.557, -1.038], [6.231, 2.96, -1.038], [4.154, 10.478, -1.038], [2.077, 8.88, -1.038], [4.154, 4.557, -1.038], [2.077, 2.96, -1.038], [0.0, 0.0, 1.038], [6.231, 7.283, 1.038], [0.0, 5.92, 1.038], [6.231, 1.363, 1.038], [4.154, 0.0, 1.038], [2.077, 7.283, 1.038], [4.154, 5.92, 1.038], [2.077, 1.363, 1.038], [0.0, 10.478, 3.116], [6.231, 8.88, 3.116], [0.0, 4.557, 3.116], [6.231, 2.96, 3.116], [4.154, 10.478, 3.116], [2.077, 8.88, 3.116], [4.154, 4.557, 3.116], [2.077, 2.96, 3.116], [0.0, 0.0, 5.193], [6.231, 7.283, 5.193], [0.0, 5.92, 5.193], [6.231, 1.363, 5.193], [4.154, 0.0, 5.193], [2.077, 7.283, 5.193], [4.154, 5.92, 5.193], [2.077, 1.363, 5.193], [4.155, 10.456, 7.218], [8.3, 10.457, 7.218], [0.036, 4.561, 7.259], [4.111, 4.561, 7.258], [6.228, 3.049, 7.196], [2.073, 8.865, 7.299], [2.074, 2.918, 7.309], [6.228, 8.823, 7.351], [4.076, 11.904, 9.193], [0.066, 11.905, 9.194], [6.225, 1.453, 9.289], [0.052, 5.827, 9.396], [4.09, 5.828, 9.394], [2.071, 7.28, 9.394], [6.225, 7.129, 9.382], [2.071, 1.499, 9.509], [4.159, 10.426, 11.172], [-0.018, 10.425, 11.172], [6.224, 8.688, 11.479], [6.223, 3.254, 11.581], [6.225, 12.042, 11.57], [2.071, 8.761, 11.571], [0.193, 4.662, 11.572], [3.948, 4.664, 11.57], [2.07, 2.907, 11.689], [2.065, 0.632, 13.862], [8.21, 2.495, 13.85], [8.217, 6.329, 13.882], [4.23, 2.493, 13.85], [4.225, 6.329, 13.882], [4.099, 10.419, 13.918], [0.032, 10.418, 13.919], [6.22, 8.366, 14.128], [2.066, 8.249, 14.166], [6.22, 0.466, 14.201], [6.22, 4.427, 14.26], [2.066, 2.54, 15.852], [2.066, 6.241, 15.857], [0.072, 4.41, 15.923], [4.06, 4.409, 15.922], [8.29, 8.377, 15.932], [4.15, 8.378, 15.932], [4.096, 0.529, 15.955], [0.035, 0.53, 15.955], [2.065, 10.399, 15.942], [6.219, 10.381, 15.99], [6.22, 6.414, 16.008], [6.219, 2.436, 16.017], [0.003, 6.392, 18.011], [-0.013, 2.484, 18.053], [-0.007, 10.363, 18.001], [4.129, 6.393, 18.01], [4.145, 2.484, 18.053], [4.139, 10.363, 18.001], [2.066, 8.377, 17.975], [2.066, 4.42, 18.095], [2.065, 0.523, 18.017], [6.22, 8.374, 18.039], [6.22, 4.436, 18.004], [6.22, 0.493, 18.049], [-0.013, 8.385, 20.047], [-0.033, 4.439, 20.101], [0.017, 0.505, 20.071], [4.144, 8.385, 20.047], [4.163, 4.439, 20.101], [4.115, 0.505, 20.072], [2.066, 6.411, 20.075], [2.066, 2.459, 20.094], [2.066, 10.376, 20.055], [6.22, 6.41, 20.086], [6.22, 2.482, 20.079], [6.22, 10.349, 20.059], [-0.004, 6.417, 22.129], [-0.019, 2.461, 22.158], [-0.011, 10.37, 22.087], [4.136, 6.417, 22.129], [4.151, 2.46, 22.158], [4.143, 10.37, 22.086], [2.066, 8.396, 22.047], [2.066, 4.441, 22.122], [2.066, 0.492, 22.18], [6.22, 8.399, 22.149], [6.22, 4.428, 22.157], [6.221, 0.491, 22.048]]}}, {"contact_face": "(110)", "contact_strains_percent": [2.8, 2.0], "area_angstrom2": 73.8, "formula": "As39Ga55In21Sc17", "electron_barrier_eV": -0.1, "hole_barrier_eV": 0.62, "interface_energy_J_per_m2": 0.32, "k_mesh": [4, 4, 1], "largest_force_eV_per_angstrom": 0.073, "relaxation_settled": true, "thickest_mixed_layer_angstrom": 0.0, "contact_atoms": 54, "contact_atoms_over_3.6_angstrom_from_the_semiconductors": 38, "structure_from_the_learned_potential": {"lattice_angstrom": [[4.154, 5.92, 0.0], [-8.308, 5.92, 0.0], [-1.387, 3.935, 40.658]], "species": ["Ga", "Ga", "Sc", "Ga", "Sc", "Sc", "Ga", "Ga", "Ga", "Ga", "Ga", "Ga", "Ga", "Sc", "Sc", "Sc", "Ga", "Sc", "In", "As", "In", "As", "As", "In", "Ga", "As", "As", "Ga", "Ga", "As", "As", "As", "As", "In", "In", "In", "Ga", "Ga", "Ga", "As", "As", "As", "As", "In", "As", "In", "As", "In", "Ga", "As", "Ga", "As", "Ga", "As", "As", "In", "As", "In", "As", "In", "Ga", "As", "Ga", "As", "Ga", "As", "As", "In", "As", "In", "As", "In", "Ga", "As", "Ga", "As", "Ga", "As", "As", "As", "As", "In", "In", "In", "Ga", "Ga", "Ga", "As", "As", "As", "As", "As", "In", "As", "In", "In", "Sc", "Ga", "Sc", "Sc", "Sc", "Ga", "Ga", "Ga", "Ga", "Ga", "Ga", "Ga", "Sc", "Sc", "Ga", "Ga", "Ga", "Sc", "Ga", "Ga", "Ga", "Ga", "Ga", "Ga", "Ga", "Ga", "Ga", "Sc", "Sc", "Sc", "Ga", "Ga", "Ga", "Ga", "Ga", "Ga"], "cartesian_positions_angstrom": [[-3.808, 8.843, -18.579], [3.036, 6.975, -18.562], [-6.622, 7.91, -18.693], [-2.463, 4.997, -18.479], [0.259, 5.991, -18.461], [-1.028, 9.868, -18.391], [-3.17, 11.312, -17.302], [2.292, 4.445, -17.167], [-0.392, 3.47, -17.086], [-4.457, 6.484, -17.064], [-3.048, 2.538, -16.969], [-1.628, 7.576, -16.668], [-6.706, 8.048, -15.98], [-3.985, 9.049, -15.823], [3.233, 6.704, -15.763], [-2.378, 5.018, -15.608], [0.447, 5.928, -15.587], [-6.008, 5.7, -14.795], [-1.881, 8.561, -13.789], [-4.188, 10.764, -13.64], [-2.145, 2.573, -13.698], [-0.156, 4.614, -13.512], [-4.051, 4.51, -13.442], [-6.272, 8.978, -13.521], [-4.162, 11.83, -11.392], [-6.206, 7.266, -11.495], [-2.066, 7.312, -11.464], [-4.099, 5.894, -11.377], [-0.032, 5.908, -11.383], [2.058, 7.255, -11.39], [-4.144, 10.471, -9.344], [-0.001, 4.534, -9.342], [-4.149, 4.57, -9.312], [-2.065, 8.895, -9.36], [-6.22, 8.875, -9.369], [-2.088, 2.966, -9.33], [0.002, 5.913, -7.262], [-4.154, 11.844, -7.259], [-4.149, 5.936, -7.244], [-2.067, 7.288, -7.289], [-6.23, 7.286, -7.287], [2.076, 7.276, -7.273], [-4.154, 4.557, -5.193], [-2.077, 8.88, -5.193], [-4.154, 10.478, -5.193], [-6.231, 8.88, -5.193], [0.0, 4.557, -5.193], [-2.077, 2.96, -5.193], [-4.154, 5.92, -3.116], [-2.077, 7.283, -3.116], [-8.308, 5.92, -3.116], [-6.231, 7.283, -3.116], [0.0, 5.92, -3.116], [2.077, 7.283, -3.116], [-4.154, 4.557, -1.038], [-2.077, 8.88, -1.038], [-4.154, 10.478, -1.038], [-6.231, 8.88, -1.038], [0.0, 4.557, -1.038], [-2.077, 2.96, -1.038], [-4.154, 5.92, 1.038], [-2.077, 7.283, 1.038], [-8.308, 5.92, 1.038], [-6.231, 7.283, 1.038], [0.0, 5.92, 1.038], [2.077, 7.283, 1.038], [-4.154, 4.557, 3.116], [-2.077, 8.88, 3.116], [-4.154, 10.478, 3.116], [-6.231, 8.88, 3.116], [0.0, 4.557, 3.116], [-2.077, 2.96, 3.116], [-4.154, 5.92, 5.193], [-2.077, 7.283, 5.193], [-8.308, 5.92, 5.193], [-6.231, 7.283, 5.193], [0.0, 5.92, 5.193], [2.077, 7.283, 5.193], [-4.161, 4.557, 7.247], [-0.005, 4.533, 7.264], [-4.15, 10.467, 7.271], [-2.091, 2.962, 7.258], [-2.078, 8.88, 7.274], [-6.226, 8.867, 7.279], [-4.117, 5.888, 9.305], [-0.04, 5.901, 9.307], [-4.166, 11.826, 9.321], [2.051, 7.247, 9.315], [-2.08, 7.301, 9.386], [-6.217, 7.266, 9.412], [-4.067, 4.501, 11.367], [-0.168, 4.603, 11.427], [-6.28, 8.975, 11.438], [-4.192, 10.761, 11.57], [-2.163, 2.569, 11.621], [-1.898, 8.554, 11.707], [-6.015, 5.684, 12.742], [0.452, 5.934, 13.487], [-2.385, 5.034, 13.52], [3.229, 6.697, 13.682], [-4.001, 9.044, 13.752], [-6.717, 8.052, 13.895], [-1.64, 7.593, 14.59], [-3.062, 2.554, 14.882], [-4.462, 6.483, 14.991], [-0.402, 3.471, 14.986], [2.283, 4.441, 15.094], [-3.187, 11.307, 15.244], [-1.049, 9.869, 16.343], [0.236, 6.008, 16.344], [-2.496, 5.009, 16.396], [3.033, 6.974, 16.464], [-3.798, 8.823, 16.512], [-6.616, 7.898, 16.612], [-4.495, 6.413, 17.837], [2.378, 4.482, 17.837], [0.97, 8.444, 17.822], [-7.272, 5.425, 17.958], [-0.443, 3.484, 17.789], [-1.768, 7.447, 17.839], [-6.644, 7.932, 19.381], [0.305, 5.902, 19.2], [-5.234, 3.975, 19.282], [3.04, 6.916, 19.274], [-2.468, 4.954, 19.27], [-3.87, 8.896, 19.327], [-3.158, 11.382, 20.792], [-0.365, 3.439, 20.666], [-1.808, 7.432, 20.714], [2.432, 4.439, 20.781], [-3.155, 2.508, 20.718], [-4.561, 6.446, 20.746]]}, "structure_relaxed_in_r2scan": {"lattice_angstrom": [[4.154, 5.92, 0.0], [-8.308, 5.92, 0.0], [-1.408, 3.966, 40.672]], "species": ["Ga", "Ga", "Sc", "Ga", "Sc", "Sc", "Ga", "Ga", "Ga", "Ga", "Ga", "Ga", "Ga", "Sc", "Sc", "Sc", "Ga", "Sc", "In", "As", "In", "As", "As", "In", "Ga", "As", "As", "Ga", "Ga", "As", "As", "As", "As", "In", "In", "In", "Ga", "Ga", "Ga", "As", "As", "As", "As", "In", "As", "In", "As", "In", "Ga", "As", "Ga", "As", "Ga", "As", "As", "In", "As", "In", "As", "In", "Ga", "As", "Ga", "As", "Ga", "As", "As", "In", "As", "In", "As", "In", "Ga", "As", "Ga", "As", "Ga", "As", "As", "As", "As", "In", "In", "In", "Ga", "Ga", "Ga", "As", "As", "As", "As", "As", "In", "As", "In", "In", "Sc", "Ga", "Sc", "Sc", "Sc", "Ga", "Ga", "Ga", "Ga", "Ga", "Ga", "Ga", "Sc", "Sc", "Ga", "Ga", "Ga", "Sc", "Ga", "Ga", "Ga", "Ga", "Ga", "Ga", "Ga", "Ga", "Ga", "Sc", "Sc", "Sc", "Ga", "Ga", "Ga", "Ga", "Ga", "Ga"], "cartesian_positions_angstrom": [[-3.804, 8.835, -18.563], [3.056, 6.946, -18.555], [-6.584, 7.864, -18.656], [-2.457, 4.964, -18.485], [0.273, 5.954, -18.479], [-1.041, 9.84, -18.44], [-3.213, 11.251, -17.296], [2.292, 4.442, -17.148], [-0.379, 3.442, -17.093], [-4.429, 6.437, -17.062], [-3.098, 2.543, -16.97], [-1.642, 7.546, -16.663], [-6.719, 8.041, -15.946], [-4.021, 8.999, -15.812], [3.214, 6.734, -15.784], [-2.348, 4.962, -15.638], [0.439, 5.993, -15.576], [-5.996, 5.634, -14.87], [-1.887, 8.574, -13.788], [-4.184, 10.837, -13.659], [-2.138, 2.537, -13.69], [-0.134, 4.623, -13.518], [-4.043, 4.495, -13.435], [-6.26, 9.005, -13.525], [-4.15, 11.86, -11.396], [-6.198, 7.298, -11.475], [-2.071, 7.315, -11.46], [-4.107, 5.897, -11.398], [-0.028, 5.912, -11.403], [2.058, 7.262, -11.353], [-4.144, 10.485, -9.338], [-0.002, 4.55, -9.33], [-4.15, 4.577, -9.311], [-2.068, 8.899, -9.373], [-6.22, 8.883, -9.37], [-2.083, 2.973, -9.326], [0.002, 5.916, -7.268], [-4.152, 11.846, -7.266], [-4.149, 5.935, -7.253], [-2.069, 7.296, -7.287], [-6.228, 7.293, -7.28], [2.077, 7.282, -7.26], [-4.154, 4.557, -5.193], [-2.077, 8.88, -5.193], [-4.154, 10.478, -5.193], [-6.231, 8.88, -5.193], [0.0, 4.557, -5.193], [-2.077, 2.96, -5.193], [-4.154, 5.92, -3.116], [-2.077, 7.283, -3.116], [-8.308, 5.92, -3.116], [-6.231, 7.283, -3.116], [0.0, 5.92, -3.116], [2.077, 7.283, -3.116], [-4.154, 4.557, -1.038], [-2.077, 8.88, -1.038], [-4.154, 10.478, -1.038], [-6.231, 8.88, -1.038], [0.0, 4.557, -1.038], [-2.077, 2.96, -1.038], [-4.154, 5.92, 1.038], [-2.077, 7.283, 1.038], [-8.308, 5.92, 1.038], [-6.231, 7.283, 1.038], [0.0, 5.92, 1.038], [2.077, 7.283, 1.038], [-4.154, 4.557, 3.116], [-2.077, 8.88, 3.116], [-4.154, 10.478, 3.116], [-6.231, 8.88, 3.116], [0.0, 4.557, 3.116], [-2.077, 2.96, 3.116], [-4.154, 5.92, 5.193], [-2.077, 7.283, 5.193], [-8.308, 5.92, 5.193], [-6.231, 7.283, 5.193], [0.0, 5.92, 5.193], [2.077, 7.283, 5.193], [-4.159, 4.567, 7.242], [-0.003, 4.549, 7.251], [-4.15, 10.48, 7.262], [-2.084, 2.974, 7.258], [-2.078, 8.888, 7.278], [-6.226, 8.875, 7.285], [-4.114, 5.894, 9.325], [-0.032, 5.914, 9.321], [-4.154, 11.857, 9.321], [2.056, 7.263, 9.284], [-2.079, 7.309, 9.364], [-6.204, 7.299, 9.4], [-4.059, 4.487, 11.355], [-0.147, 4.631, 11.435], [-6.27, 9.015, 11.446], [-4.189, 10.846, 11.584], [-2.142, 2.542, 11.622], [-1.916, 8.572, 11.689], [-6.002, 5.636, 12.798], [0.426, 5.989, 13.5], [-2.368, 4.992, 13.561], [3.212, 6.721, 13.708], [-4.016, 8.997, 13.734], [-6.733, 8.041, 13.86], [-1.646, 7.568, 14.611], [-3.103, 2.557, 14.898], [-4.45, 6.461, 14.997], [-0.399, 3.445, 14.974], [2.276, 4.434, 15.061], [-3.219, 11.244, 15.219], [-1.048, 9.868, 16.365], [0.255, 5.962, 16.387], [-2.479, 4.991, 16.406], [3.044, 6.946, 16.466], [-3.809, 8.838, 16.503], [-6.602, 7.879, 16.582], [-4.509, 6.405, 17.858], [2.38, 4.442, 17.844], [1.004, 8.426, 17.803], [-7.296, 5.417, 17.928], [-0.433, 3.476, 17.821], [-1.798, 7.425, 17.821], [-6.633, 7.905, 19.369], [0.284, 5.944, 19.238], [-5.234, 3.939, 19.283], [3.046, 6.898, 19.285], [-2.491, 4.948, 19.275], [-3.853, 8.882, 19.332], [-3.181, 11.367, 20.806], [-0.408, 3.445, 20.674], [-1.803, 7.43, 20.729], [2.431, 4.435, 20.772], [-3.173, 2.478, 20.719], [-4.538, 6.443, 20.787]]}}, {"contact_face": "(100)", "contact_strains_percent": [2.8, -3.8], "area_angstrom2": 98.4, "formula": "As53Ga77In28Sc27", "electron_barrier_eV": -0.23, "hole_barrier_eV": 0.75, "interface_energy_J_per_m2": 0.36, "k_mesh": [4, 2, 1], "largest_force_eV_per_angstrom": 0.068, "relaxation_settled": true, "thickest_mixed_layer_angstrom": 3.5, "contact_atoms": 80, "contact_atoms_over_3.6_angstrom_from_the_semiconductors": 46, "structure_from_the_learned_potential": {"lattice_angstrom": [[0.0, 5.92, 0.0], [-16.617, 0.0, 0.0], [-5.586, -1.528, 41.634]], "species": ["Ga", "Ga", "Ga", "Ga", "Ga", "Ga", "Ga", "Ga", "Ga", "Ga", "Ga", "Ga", "Ga", "Sc", "Sc", "Sc", "Sc", "Ga", "Sc", "In", "As", "Sc", "In", "As", "As", "Ga", "As", "In", "As", "In", "As", "Sc", "As", "Ga", "Ga", "As", "Ga", "As", "As", "As", "As", "In", "As", "In", "In", "In", "Ga", "Ga", "Ga", "Ga", "As", "As", "As", "As", "As", "In", "As", "In", "As", "In", "As", "In", "Ga", "As", "Ga", "As", "Ga", "As", "Ga", "As", "As", "In", "As", "In", "As", "In", "As", "In", "Ga", "As", "Ga", "As", "Ga", "As", "Ga", "As", "As", "In", "As", "In", "As", "In", "As", "In", "Ga", "As", "Ga", "As", "Ga", "As", "Ga", "As", "As", "As", "As", "In", "As", "In", "In", "In", "Ga", "Ga", "Ga", "As", "As", "As", "Ga", "As", "As", "Sc", "As", "Sc", "As", "In", "In", "Sc", "As", "In", "Sc", "In", "Sc", "Ga", "Sc", "Ga", "Ga", "Sc", "Sc", "Ga", "Ga", "Ga", "Ga", "Ga", "Ga", "Ga", "Ga", "Ga", "Ga", "Ga", "Ga", "Sc", "Sc", "Sc", "Sc", "Sc", "Sc", "Ga", "Ga", "Ga", "Ga", "Ga", "Ga", "Ga", "Ga", "Ga", "Ga", "Ga", "Ga", "Ga", "Ga", "Ga", "Ga", "Ga", "Ga", "Sc", "Sc", "Sc", "Sc", "Sc", "Sc", "Ga", "Ga", "Ga", "Ga", "Ga", "Ga"], "cartesian_positions_angstrom": [[-11.094, 1.593, -17.694], [-2.873, 4.592, -17.595], [-13.874, 1.677, -17.635], [-11.099, 4.66, -17.638], [-13.894, 4.527, -17.602], [-2.88, 1.845, -17.529], [-8.268, 4.644, -17.523], [-16.577, 4.577, -17.459], [-16.527, 1.858, -17.445], [-8.196, 1.618, -17.523], [-5.644, 4.523, -17.4], [-5.543, 1.87, -17.368], [-9.648, 3.064, -15.957], [-12.461, 3.06, -15.65], [-4.105, 6.009, -15.591], [-9.75, 0.202, -15.54], [-14.939, 6.018, -15.49], [-6.864, 6.119, -15.501], [-1.599, 3.464, -15.384], [-1.219, 0.529, -15.411], [-12.357, 6.022, -15.055], [-6.513, 3.021, -14.533], [-14.945, 2.692, -13.875], [-4.024, 3.818, -13.811], [-8.327, 4.804, -13.523], [-2.897, 1.598, -13.511], [-16.692, 4.744, -13.44], [-10.287, 2.961, -13.35], [-12.656, 4.374, -13.214], [-5.265, 0.258, -12.925], [-6.858, 1.925, -11.819], [-2.421, 4.649, -11.798], [-14.474, 1.506, -11.475], [-8.419, 6.017, -11.36], [-16.429, 6.066, -11.319], [-10.521, 1.329, -11.342], [-12.569, 5.921, -11.249], [-1.923, 1.421, -11.309], [-4.142, 4.634, -9.577], [-0.059, 4.546, -9.343], [-8.262, 4.598, -9.344], [-6.176, 2.965, -9.485], [-12.489, 4.559, -9.235], [-14.57, 2.98, -9.317], [-10.362, 3.02, -9.318], [-2.204, 2.938, -9.114], [-4.191, 5.845, -7.339], [-16.591, 5.898, -7.256], [-8.29, 5.938, -7.262], [-12.45, 5.96, -7.211], [-6.207, 1.388, -7.354], [-14.549, 1.366, -7.269], [-10.368, 1.383, -7.27], [-2.087, 1.261, -7.191], [-12.462, 4.557, -5.193], [-14.54, 2.96, -5.193], [-8.308, 4.557, -5.193], [-10.385, 2.96, -5.193], [-4.154, 4.557, -5.193], [-6.231, 2.96, -5.193], [-16.617, 4.557, -5.193], [-2.077, 2.96, -5.193], [-12.462, 0.0, -3.116], [-14.54, 1.363, -3.116], [-8.308, 0.0, -3.116], [-10.385, 1.363, -3.116], [-4.154, 0.0, -3.116], [-6.231, 1.363, -3.116], [-16.617, 0.0, -3.116], [-2.077, 1.363, -3.116], [-12.462, 4.557, -1.038], [-14.54, 2.96, -1.038], [-8.308, 4.557, -1.038], [-10.385, 2.96, -1.038], [-4.154, 4.557, -1.038], [-6.231, 2.96, -1.038], [-16.617, 4.557, -1.038], [-2.077, 2.96, -1.038], [-12.462, 0.0, 1.038], [-14.54, 1.363, 1.038], [-8.308, 0.0, 1.038], [-10.385, 1.363, 1.038], [-4.154, 0.0, 1.038], [-6.231, 1.363, 1.038], [-16.617, 0.0, 1.038], [-2.077, 1.363, 1.038], [-12.462, 4.557, 3.116], [-14.54, 2.96, 3.116], [-8.308, 4.557, 3.116], [-10.385, 2.96, 3.116], [-4.154, 4.557, 3.116], [-6.231, 2.96, 3.116], [-16.617, 4.557, 3.116], [-2.077, 2.96, 3.116], [-12.462, 0.0, 5.193], [-14.54, 1.363, 5.193], [-8.308, 0.0, 5.193], [-10.385, 1.363, 5.193], [-4.154, 0.0, 5.193], [-6.231, 1.363, 5.193], [-16.617, 0.0, 5.193], [-2.077, 1.363, 5.193], [-4.204, 4.519, 7.214], [-16.55, 4.41, 7.104], [-8.343, 4.556, 7.277], [-2.102, 2.98, 7.236], [-12.472, 4.641, 7.404], [-10.461, 2.99, 7.263], [-14.397, 2.892, 7.304], [-6.308, 2.919, 7.332], [-16.358, 5.837, 9.01], [-4.272, 5.99, 9.156], [-8.302, 5.993, 9.284], [-1.953, 1.323, 9.295], [-10.447, 1.372, 9.35], [-14.473, 1.465, 9.507], [-12.486, 5.873, 9.66], [-6.246, 1.498, 9.606], [-4.525, 4.467, 11.095], [-16.474, 2.079, 11.121], [-8.576, 4.72, 11.445], [-2.156, 5.684, 11.466], [-16.386, 4.707, 11.17], [-10.565, 2.877, 11.466], [-2.86, 2.644, 11.92], [-6.445, 6.106, 11.993], [-12.452, 4.987, 12.093], [-6.932, 3.064, 13.055], [-14.926, 4.647, 13.436], [-15.215, 1.682, 13.751], [-12.279, 1.506, 13.689], [-9.366, 1.698, 13.84], [-10.013, 4.774, 13.736], [-1.408, 4.532, 13.971], [-4.57, 1.554, 13.92], [-4.227, 4.599, 13.985], [-1.559, 1.534, 14.143], [-8.326, 6.061, 15.751], [-8.315, 3.284, 15.756], [-13.789, 3.198, 15.751], [-5.761, 6.088, 15.827], [-16.594, 5.968, 15.857], [-16.62, 3.197, 15.844], [-13.827, 6.0, 15.793], [-11.136, 3.127, 15.804], [-5.687, 3.1, 15.888], [-2.871, 3.144, 15.983], [-11.186, 6.061, 15.899], [-2.908, 6.037, 16.023], [-9.77, 4.616, 17.935], [-7.027, 1.647, 17.944], [-15.269, 4.559, 17.948], [-12.512, 1.656, 17.932], [-4.271, 4.598, 17.983], [-1.439, 1.628, 17.904], [-9.748, 1.657, 17.716], [-7.021, 4.607, 17.991], [-15.251, 1.606, 17.794], [-12.513, 4.601, 17.936], [-4.271, 1.63, 17.949], [-1.458, 4.582, 18.0], [-8.384, 6.09, 19.996], [-5.63, 3.136, 20.004], [-13.918, 6.098, 19.959], [-11.123, 3.105, 19.98], [-2.85, 6.076, 19.977], [-16.68, 3.077, 19.933], [-11.126, 6.105, 19.98], [-8.385, 3.146, 19.983], [-16.68, 6.08, 19.93], [-13.902, 3.092, 19.969], [-5.618, 6.098, 20.016], [-2.856, 3.096, 19.966], [-9.775, 4.61, 22.053], [-6.992, 1.665, 22.026], [-15.298, 4.557, 21.947], [-12.535, 1.626, 22.02], [-4.256, 4.586, 22.03], [-1.432, 1.638, 21.961], [-9.775, 1.636, 22.016], [-7.007, 4.631, 22.28], [-15.287, 1.602, 22.055], [-12.504, 4.58, 22.009], [-4.206, 1.639, 22.023], [-1.491, 4.586, 21.984]]}, "structure_relaxed_in_r2scan": {"lattice_angstrom": [[0.0, 5.92, 0.0], [-16.617, 0.0, 0.0], [-5.593, -1.553, 41.618]], "species": ["Ga", "Ga", "Ga", "Ga", "Ga", "Ga", "Ga", "Ga", "Ga", "Ga", "Ga", "Ga", "Ga", "Sc", "Sc", "Sc", "Sc", "Ga", "Sc", "In", "As", "Sc", "In", "As", "As", "Ga", "As", "In", "As", "In", "As", "Sc", "As", "Ga", "Ga", "As", "Ga", "As", "As", "As", "As", "In", "As", "In", "In", "In", "Ga", "Ga", "Ga", "Ga", "As", "As", "As", "As", "As", "In", "As", "In", "As", "In", "As", "In", "Ga", "As", "Ga", "As", "Ga", "As", "Ga", "As", "As", "In", "As", "In", "As", "In", "As", "In", "Ga", "As", "Ga", "As", "Ga", "As", "Ga", "As", "As", "In", "As", "In", "As", "In", "As", "In", "Ga", "As", "Ga", "As", "Ga", "As", "Ga", "As", "As", "As", "As", "In", "As", "In", "In", "In", "Ga", "Ga", "Ga", "As", "As", "As", "Ga", "As", "As", "Sc", "As", "Sc", "As", "In", "In", "Sc", "As", "In", "Sc", "In", "Sc", "Ga", "Sc", "Ga", "Ga", "Sc", "Sc", "Ga", "Ga", "Ga", "Ga", "Ga", "Ga", "Ga", "Ga", "Ga", "Ga", "Ga", "Ga", "Sc", "Sc", "Sc", "Sc", "Sc", "Sc", "Ga", "Ga", "Ga", "Ga", "Ga", "Ga", "Ga", "Ga", "Ga", "Ga", "Ga", "Ga", "Ga", "Ga", "Ga", "Ga", "Ga", "Ga", "Sc", "Sc", "Sc", "Sc", "Sc", "Sc", "Ga", "Ga", "Ga", "Ga", "Ga", "Ga"], "cartesian_positions_angstrom": [[-11.109, 1.618, -17.663], [-2.88, 4.635, -17.627], [-13.882, 1.666, -17.61], [-11.095, 4.664, -17.619], [-13.925, 4.504, -17.604], [-2.851, 1.818, -17.533], [-8.264, 4.656, -17.531], [-16.609, 4.621, -17.444], [-16.543, 1.868, -17.466], [-8.215, 1.681, -17.553], [-5.605, 4.556, -17.419], [-5.548, 1.874, -17.382], [-9.632, 3.075, -15.908], [-12.486, 3.096, -15.663], [-4.059, 6.072, -15.63], [-9.734, 0.247, -15.552], [-14.892, 5.949, -15.479], [-6.808, 6.132, -15.562], [-1.686, 3.461, -15.454], [-1.146, 0.549, -15.347], [-12.319, 5.998, -14.99], [-6.596, 2.978, -14.539], [-14.992, 2.645, -13.928], [-4.089, 3.778, -13.811], [-8.374, 4.8, -13.514], [-2.842, 1.617, -13.469], [-16.711, 4.705, -13.41], [-10.318, 2.971, -13.33], [-12.687, 4.348, -13.166], [-5.235, 0.285, -12.964], [-6.847, 1.91, -11.819], [-2.456, 4.641, -11.87], [-14.487, 1.506, -11.485], [-8.42, 6.006, -11.375], [-16.448, 6.071, -11.306], [-10.529, 1.322, -11.334], [-12.577, 5.921, -11.259], [-1.969, 1.384, -11.248], [-4.135, 4.645, -9.564], [-0.045, 4.552, -9.325], [-8.261, 4.591, -9.339], [-6.16, 2.968, -9.503], [-12.49, 4.558, -9.226], [-14.565, 2.972, -9.331], [-10.367, 3.013, -9.334], [-2.178, 2.955, -9.12], [-4.188, 5.845, -7.353], [-16.593, 5.903, -7.262], [-8.29, 5.936, -7.276], [-12.452, 5.958, -7.223], [-6.212, 1.389, -7.352], [-14.546, 1.366, -7.26], [-10.37, 1.382, -7.265], [-2.09, 1.275, -7.188], [-12.462, 4.557, -5.193], [-14.54, 2.96, -5.193], [-8.308, 4.557, -5.193], [-10.385, 2.96, -5.193], [-4.154, 4.557, -5.193], [-6.231, 2.96, -5.193], [-16.617, 4.557, -5.193], [-2.077, 2.96, -5.193], [-12.462, 0.0, -3.116], [-14.54, 1.363, -3.116], [-8.308, 0.0, -3.116], [-10.385, 1.363, -3.116], [-4.154, 0.0, -3.116], [-6.231, 1.363, -3.116], [-16.617, 0.0, -3.116], [-2.077, 1.363, -3.116], [-12.462, 4.557, -1.038], [-14.54, 2.96, -1.038], [-8.308, 4.557, -1.038], [-10.385, 2.96, -1.038], [-4.154, 4.557, -1.038], [-6.231, 2.96, -1.038], [-16.617, 4.557, -1.038], [-2.077, 2.96, -1.038], [-12.462, 0.0, 1.038], [-14.54, 1.363, 1.038], [-8.308, 0.0, 1.038], [-10.385, 1.363, 1.038], [-4.154, 0.0, 1.038], [-6.231, 1.363, 1.038], [-16.617, 0.0, 1.038], [-2.077, 1.363, 1.038], [-12.462, 4.557, 3.116], [-14.54, 2.96, 3.116], [-8.308, 4.557, 3.116], [-10.385, 2.96, 3.116], [-4.154, 4.557, 3.116], [-6.231, 2.96, 3.116], [-16.617, 4.557, 3.116], [-2.077, 2.96, 3.116], [-12.462, 0.0, 5.193], [-14.54, 1.363, 5.193], [-8.308, 0.0, 5.193], [-10.385, 1.363, 5.193], [-4.154, 0.0, 5.193], [-6.231, 1.363, 5.193], [-16.617, 0.0, 5.193], [-2.077, 1.363, 5.193], [-4.207, 4.522, 7.206], [-16.538, 4.415, 7.095], [-8.337, 4.552, 7.262], [-2.097, 2.996, 7.243], [-12.464, 4.64, 7.382], [-10.45, 2.983, 7.284], [-14.395, 2.893, 7.312], [-6.298, 2.909, 7.363], [-16.381, 5.838, 9.008], [-4.274, 5.97, 9.175], [-8.289, 5.974, 9.291], [-1.934, 1.318, 9.261], [-10.438, 1.348, 9.347], [-14.474, 1.443, 9.481], [-12.485, 5.852, 9.675], [-6.25, 1.485, 9.62], [-4.566, 4.456, 11.08], [-16.462, 2.055, 11.134], [-8.553, 4.632, 11.388], [-2.229, 5.745, 11.469], [-16.429, 4.684, 11.163], [-10.525, 2.83, 11.488], [-2.805, 2.71, 11.927], [-6.536, 6.121, 12.113], [-12.486, 5.008, 12.097], [-6.909, 3.132, 13.103], [-14.97, 4.72, 13.49], [-15.191, 1.745, 13.781], [-12.25, 1.492, 13.713], [-9.225, 1.635, 13.777], [-10.052, 4.779, 13.748], [-1.445, 4.6, 13.952], [-4.538, 1.508, 13.884], [-4.27, 4.545, 13.978], [-1.554, 1.576, 14.154], [-8.327, 6.063, 15.731], [-8.344, 3.222, 15.76], [-13.767, 3.22, 15.759], [-5.748, 6.07, 15.817], [-16.606, 5.969, 15.855], [-16.628, 3.222, 15.846], [-13.811, 6.026, 15.784], [-11.115, 3.088, 15.804], [-5.671, 3.046, 15.897], [-2.859, 3.169, 15.987], [-11.17, 6.103, 15.884], [-2.921, 6.02, 15.989], [-9.759, 4.64, 17.905], [-7.007, 1.63, 17.937], [-15.262, 4.598, 17.953], [-12.537, 1.66, 17.944], [-4.271, 4.584, 17.975], [-1.444, 1.622, 17.891], [-9.747, 1.67, 17.738], [-7.018, 4.599, 17.935], [-15.28, 1.644, 17.73], [-12.496, 4.618, 17.923], [-4.248, 1.62, 17.941], [-1.456, 4.583, 17.978], [-8.378, 6.092, 19.961], [-5.625, 3.132, 20.02], [-13.919, 6.092, 19.965], [-11.119, 3.126, 19.945], [-2.86, 6.074, 19.969], [-16.691, 3.082, 19.923], [-11.127, 6.111, 19.952], [-8.376, 3.155, 19.937], [-16.685, 6.087, 19.925], [-13.927, 3.095, 19.969], [-5.621, 6.07, 20.01], [-2.851, 3.094, 19.967], [-9.779, 4.631, 21.996], [-7.011, 1.661, 21.994], [-15.315, 4.571, 21.937], [-12.519, 1.647, 21.982], [-4.262, 4.566, 22.022], [-1.429, 1.627, 21.954], [-9.776, 1.663, 22.012], [-7.007, 4.632, 22.279], [-15.27, 1.611, 22.091], [-12.509, 4.599, 22.072], [-4.221, 1.62, 22.017], [-1.497, 4.594, 21.967]]}}], "notes_on_the_results": {"notes": ["at electron barriers under 0.17 eV the Fermi level is inside r²SCAN's own conduction band, whose electrons may hold the barrier up", "in 2 of its 4 cells the two crystals have mixed, so the interface isn't abrupt: the barrier there is that of the mixed layer found, and not of the contact's own crystal and face, and the interface energy includes the heat of that reaction, as far as this thin cell and short search let it go", "the search could add or remove atoms at the chemical potentials given, as if from a reservoir, and the interface energy includes what that gained; had the two crystals been their only source, with pure elements left over or the alloy's proportions shifted, the same cells would give 0.82 J/m², or less if those elements reacted in turn", "the calculated gap is 0.2 to 0.4 eV narrower than the measured one"]}, "run_times": ["structure search with the learned potential PET-MAD, 4 runs (83 to 188 atoms): 648 to 1,246 s each on 16 vCPUs (AMD EPYC).", "r²SCAN relaxation in our DFT code, 2 runs (83 to 132 atoms): 77 to 255 s each on 16 vCPUs (AMD EPYC, Intel Xeon).", "r²SCAN single point in our DFT code (83 atoms): 164 s on 16 vCPUs (AMD EPYC).", "r²SCAN relaxation in our DFT code, 2 runs (185 to 188 atoms): 130 to 159 s each on 60 vCPUs (AMD EPYC, Intel Xeon).", "r²SCAN single point in our DFT code, 3 runs (132 to 188 atoms): 195 to 313 s each on 60 vCPUs (AMD EPYC)."]}